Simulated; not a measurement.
{"formula": "Zr2ZnP", "space_group": "P2_1/m", "property": "relaxed structure and formation energy", "method": {"name": "r²SCAN", "program": "dft", "known_error": "On compounds other than oxides and halides in our tests, it missed measured formation enthalpies by 0.06 eV per atom and volumes by 1.6% on average. Its competing phases and elements may have used any of our builds. Put on one zero, their energies agreed within 0.13 meV per atom in nine of ten, but about one magnetic run in fifty ended in another state."}, "notes": ["A learned potential took the relaxation's first steps, and DFT finished it. No distortion of lower symmetry was looked for, except any that an order of spins or orbitals brings, so the crystal may be unstable against one.", "The hull is built from a list of measured and predicted phases of these elements, in the same method. Most of those were relaxed by a learned potential and then loosely by DFT, which in a few left the potential's cell as it was.", "In our tests the cohesive energies of 22 transition metals missed by 0.4 eV per atom on average, and a compound carries its elements' errors in proportion.", "The states at the Fermi level are averaged over about 0.1 eV.", "A label such as Zr1 counts that element's sites, in the structure's order.", "The formation energy is relative to ω-Zr (lower in r²SCAN than its usual form), hcp Zn and black P (measured enthalpies usually start from red P or else from white P, which lies higher).", "Our list of phases has no other structure of this formula, so none was compared."], "structure": {"cell": {"a": 5.332, "b": 3.708, "c": 7.585, "beta": 110.15}, "sites": [["Zr", "2e", 0.1997, 0.25, 0.4196], ["Zr", "2e", 0.7302, 0.25, 0.9362], ["Zn", "2e", 0.6203, 0.25, 0.2909], ["P", "2e", 0.1363, 0.25, 0.7912]], "relaxed_in": "r²SCAN", "before_relaxation": {"source": "a calculated one from the Alexandria database", "space_group": "P2_1/m", "cell": {"a": 5.361, "b": 3.737, "c": 7.588, "beta": 110.3}, "sites": [["Zr", "2e", 0.1958, 0.25, 0.4183], ["Zr", "2e", 0.7331, 0.25, 0.9372], ["Zn", "2e", 0.6168, 0.25, 0.2918], ["P", "2e", 0.1378, 0.25, 0.7912]]}}, "values": {"formation_energy_eV_per_atom": -0.967, "energy_above_hull_meV_per_atom": 40, "cohesive_energy_eV_per_atom": 5.03, "band_gap_eV": 0.0, "states_at_fermi_level_per_eV_per_atom": 0.44, "unenhanced_sommerfeld_coefficient_mJ_per_K2_per_mol_of_atoms": 1.04, "density_g_per_cm3": 6.58, "volume_Å3_per_atom": 17.6, "magnetic_order": "none", "dimensions_of_bonding": 3, "is_polar": false, "nearest_neighbours_Å": {"Zn–P": 2.46, "Zr–P": 2.68}, "neighbours": {"Zr1": "3 P (2 at 2.69 and 1 at 2.95 Å), 4 Zn (1 at 2.74, 2 at 2.78 and 1 at 2.90 Å) and 9 Zr at 3.35 to 3.71 Å", "Zr2": "4 P (2 at 2.68, 1 at 2.75 and 1 at 2.97 Å), 3 Zn (2 at 2.77 and 1 at 2.94 Å) and 9 Zr at 3.28 to 3.71 Å", "Zn": "2 P at 2.46 Å (98° apart) and 7 Zr at 2.74 to 2.94 Å", "P": "2 Zn at 2.46 Å and 7 Zr at 2.68 to 2.97 Å"}, "shortest_distances_of_other_pairs_Å": {"Zn–Zn": 3.71}, "lowest_mixture_of_other_formulas": [{"formula": "Zr3P2", "space_group": "Pnma", "share_of_atoms": 0.625, "formation_energy_eV_per_atom": -1.387, "structure_is_by_analogy": true}, {"formula": "ZrZn2", "space_group": "Fd-3m", "share_of_atoms": 0.375, "formation_energy_eV_per_atom": -0.374, "structure_is_from": "the Materials Project"}], "energy_above_that_mixture_meV_per_atom": 40}, "notes_on_the_results": {"notes": ["Through its 3 P, Zr1 shares edges with 3 Zr, and corners with 12 Zr (Zr–P–Zr 77 to 152°). Through its 4 P, Zr2 shares edges with 5 Zr, and corners with 14 Zr (Zr–P–Zr 77 to 152°). That count leaves out Zn.", "No lower state came from starting with parallel spins."]}, "run_times": {"relaxation_and_ground_state": ["The learned potential PET-MAD, first guess at the structure, which DFT may not use (8 atoms): 12 s on 4 vCPUs (AMD EPYC).", "r²SCAN single point, 4 runs (8 atoms): from 11 s (72 k-points, spin-polarised) to 21 s (240 k-points, spin-polarised, light settings) on 4 vCPUs (AMD EPYC), summing to 63 s.", "r²SCAN single point (8 atoms, 630 k-points): 10 s on 16 vCPUs (AMD EPYC).", "r²SCAN relaxation (8 atoms, 270 k-points, 5 steps): 9 s on 16 vCPUs (AMD EPYC).", "r²SCAN single point with band energies (8 atoms, 320 k-points, bands at 416 k-points): 10 s on 16 vCPUs (AMD EPYC).", "Together these used 13 vCPU-minutes."]}}